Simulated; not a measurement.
{"series": "The residual resistivity of Ta2N (anti-CdI2 type) with F on sites of N", "what_changes": "their number", "about": "These values are gathered from the members' own records, and the series may have further members that aren't given here. A pair of members is compared in the methods that have both. The methods disagree on it if two put it in opposite orders, each by more than any stated margin, and it's otherwise too close to tell if one is within that margin. Signs are counted likewise. A percentage is null where the mean size is within the margin. Agreement between methods doesn't show that they're right.", "quantities": [{"quantity": "the residual resistivity, in µΩ·cm", "methods_and_checks": ["The Kubo–Greenwood formula on plane-wave DFT in VASP, with our own extrapolation from an added scattering rate η to none, in three random supercells of about 200 sites, with their atoms at rest after relaxations by a learned potential and then PBEsol. The cells' scatter leaves a value unsure by several per cent or more, in all the methods alike, so close members' order is unsure. We didn't calculate whether a crystal would hold so much disorder. We compared about 680 of our results with about 3 defects for each 100 sites, in PBEsol, with the dilute limit by another method and program, which they needn't match exactly. In hosts with ample carriers, about 530 defects with no spin gave a median of 0.99 times that limit, with four fifths between 0.78 and 1.22 times, and all between 0.3 and 2.5. Another 70 weak scatterers, whose limit is under 5 µΩ·cm, gave 0.8 to 2.3 times, and 34 that were run with spin 0.2 to 1.9. In semimetals and other hosts with few carriers, 46 gave 0.1 to 3.3 times. That leaves out the cases that we call unresolved and ten whose guests lay in another place, and no larger amount was compared. The functionals share these errors, so their spread is no bound on them. This method narrowly passed its lab check on crystals. r²SCAN (or PBEsol, for three with moments) was off by a factor of 1.32 on average, where our limit for passing is 1.35, against the measured residual resistivities of 21 crystals with 2 to 26% of vacancies or solutes. It gave 0.6 to 1.3 times the measured value, but 3.5 times for one nitride whose perfect crystal is unstable. It put in the right order all ten pairs that differ only in amount, and whose measured values differ by over 20%. None had interstitials or exchanged atoms, and none was of NiAl, TiN, Ru, Mo, Rh or Ir."], "members": [{"member": "3.0 for each 100 of all its sites, which is 9% of its N sites", "note": "In the relaxation up to 7 of a cell's atoms on sites moved by over 0.6 Å, so many of its defects may have changed their form, and the name says only how they began.", "r²SCAN": 65.6, "PBEsol": 64.9, "LDA": 64.5}, {"member": "12.1 for each 100 of all its sites, which is 36% of its N sites", "note": "In the relaxation up to 15% of a cell's atoms on sites moved by over 0.6 Å, so the lattice has partly rebuilt itself, and the name says only how it began. A cell changed its shape by 4%, which a film's surroundings might not allow.", "r²SCAN": 181.0, "PBEsol": 173.0, "LDA": 171.0}], "agreement": {"margin": 2.0, "all methods": {"on_each_member's_sign": {"agree": 2, "disagree": 0}, "on_each_pair's_order": {"agree": 1, "disagree": 0}}, "PBEsol against r²SCAN": {"on_each_member's_sign": {"agree": 2, "disagree": 0}, "on_each_pair's_order": {"agree": 1, "disagree": 0}, "mean_difference": -4.35, "mean_absolute_difference_as_percent_of_the_mean_size": 3.5, "mean_absolute_difference_in_changes_between_members_as_percent_of_their_mean_size": 6.3}, "LDA against r²SCAN": {"on_each_member's_sign": {"agree": 2, "disagree": 0}, "on_each_pair's_order": {"agree": 1, "disagree": 0}, "mean_difference": -5.55, "mean_absolute_difference_as_percent_of_the_mean_size": 4.5, "mean_absolute_difference_in_changes_between_members_as_percent_of_their_mean_size": 7.7}}}]}